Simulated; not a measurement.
{"formula": "AsSe2", "space_group": "C2", "property": "refractive index and optical absorption", "method": {"name": "r²SCAN+rVV10 by independent particles, moved to HSE06's gap, without excitons, local fields, phonons or spin–orbit coupling", "program": "dft", "known_error": "In our tests on 54 crystals with direct gaps over 1.2 eV, it missed the refractive index measured below the gap by 3% on average, while Abbe numbers were about a quarter too high, and absorption near the edge was often only half the measured."}, "notes": ["Local fields would lower the index and the absorption most for light polarised perpendicular to its layers. In our tests on four layered semiconductors, that index less the one within the layers was 0.2 to 0.6 too high, so a large birefringence may be half the real one, and a small one many times too small or of the wrong sign.", "The onsets share the error of HSE06's gap. In our tests on 150 semiconductors to which it gave 1 to 4 eV, HSE06 missed the measured gap by 0.3 eV on average, and was up to about 1 eV too narrow in ionic ones.", "Coordinates of k are in the reciprocal axes of the conventional cell.", "The remaining notes are on the crystal's structure and ground state.", "The gap in r²SCAN+rVV10 is typically 20 to 30% too narrow, by our tests."], "caution": "Some of these results are doubtful; see the notes after them.", "structure": {"cell": {"a": 15.448, "b": 4.166, "c": 11.925, "beta": 124.08}, "sites": [["As", "4c", 0.1323, 0, 0.4404], ["As", "4c", 0.184, 0.9137, 0.059], ["Se", "4c", 0.0332, 0.2793, 0.9319], ["Se", "4c", 0.0916, 0.3678, 0.5662], ["Se", "4c", 0.1681, 0.7929, 0.8516], ["Se", "4c", 0.2039, 0.3793, 0.3513]], "relaxed_in": "r²SCAN+rVV10", "starting_structure": "a calculated one from the Alexandria database"}, "values": {"refractive_index_at_long_wavelengths": 3.18, "electronic_permittivity": 10.1, "refractive_index_at_589_nm": 3.89, "refractive_index_at_589_nm_by_polarisation": {"perpendicular to the ab plane": 3.31, "along b": 4.04, "along a": 4.29}, "birefringence_at_long_wavelengths": 0.566, "birefringence_at_589_nm": 0.979, "abbe_number": null, "onset_of_direct_absorption_at_1_per_μm_eV": 1.9, "onset_above_band_gap_eV": 0.13, "onset_of_direct_absorption_at_10_per_μm_eV": 2.37, "direct_absorption_at_589_nm_per_μm": 6.3, "efficiency_of_an_ideal_solar_cell_0.5_μm_thick_by_direct_absorption_percent": 22.8}, "ground_state": {"method": "r²SCAN+rVV10", "program": "dft", "energy_above_hull_meV_per_atom": 15, "magnetic_order": "none"}, "notes_on_the_results": {"notes": ["Every transition is moved up by 0.49 eV, which makes the least direct gap 1.89 eV, as in HSE06. The band gap in HSE06 is 1.77 eV, and without phonons nothing is absorbed between the two.", "The transition across r²SCAN+rVV10's least direct gap, at a point near k = (0.9, 0.23, −0.52), is weak: its Kane energy 2|p|²/m is 0.52 eV, as a mean over polarisations. The first transition at that point whose mean Kane energy is 1 eV or more lies 0.55 eV higher.", "Some polarisation reaches 1 per μm at 1.89 eV, and at 2.21 eV all of them do, a spread of 0.32 eV.", "Up to 9 eV, the mean ε₂, smoothed, has a peak of 16 at 4.1 eV.", "Light of 589 nm lies above the direct gap, so the index there is the real part of a complex one, which we haven't tested and which can change fast with the wavelength. The mean index rises by 0.4572 from 656 to 486 nm, for an Abbe number of 6.3, which doesn't count, since the crystal absorbs at or near those wavelengths.", "Sunlight (AM1.5G) offers 20.5 mA/cm² above the band gap of 1.77 eV, of which a film 500 nm thick on a mirror, with no reflection at its front, absorbs 16.9. With only the radiative loss of a perfect absorber with that gap, a film's efficiency would be 22.8%."]}, "run_times": {"this_property": ["HSE06 single point with band energies (12 atoms, 54 k-points, bands at 6 k-points): 4.3 min on 16 vCPUs (Intel Xeon).", "r²SCAN+rVV10 single point with independent-particle optics, 2 runs (12 atoms, 81 k-points): 1.7 min (1 k-point for the optics, 19 empty bands) and 22 min (58 empty bands) on 4 vCPUs (AMD EPYC).", "Together these used 2.7 vCPU-hours."]}}